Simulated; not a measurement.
{"formula": "BiSnSbO6", "space_group": "P-31c", "property": "point defect", "of": {"defect": "Sn on Sb's site"}, "method": {"name": "HSE06 supercell at one k-point, with the atoms held where r²SCAN left them after a search in PBEsol, and corrected for its size", "program": "VASP 6.6.1, with our DFT code for the band gap and the permittivities, and pydefect 0.10.1 for the correction", "known_error": "This sort of defect wasn't checked systematically, but donors' levels deeper than 0.1 eV were 0.3 eV from measured ones on average, and anion vacancies' 0.5 eV; it binds localised holes less deeply than our study in r²SCAN, by up to 2 eV in the widest gaps."}, "notes": ["Charges from +1 to −1 were calculated, in a supercell of 72 atoms whose images lie 9.9 Å apart. There, at one mean-value k-point, away from Γ, VASP relaxed nine defect structures with PBEsol, and then, with r²SCAN, the best at each charge that the defect held. A relaxation stops, often at its first step in the second functional, once it is predicted to gain under 4 meV more in the first or 8 meV in the second, and that gain is counted. One that runs out of steps may have up to 50 meV left. The size correction (after Kumagai and Oba) uses a static permittivity of 23 to 24 by axis.", "Only the nearest neighbours are listed, so longer bonds may be left out.", "A shallow level's depth isn't the hybrid's own, since the model takes its mass and permittivity from the study in r²SCAN. In such a compound of Bi, HSE06's gap may be too wide as well as too narrow, and the levels' depths err with it.", "The remaining notes are on the crystal's structure and ground state.", "With spin–orbit coupling a gap in r²SCAN is usually too narrow, so it needn't be nearer the real one than the gap without."], "structure": {"cell": {"a": 5.359, "c": 9.925}, "sites": [["Bi", "2b", 0, 0, 0], ["Sn", "2c", "1/3", "2/3", 0.25], ["Sb", "2d", "2/3", "1/3", 0.25], ["O", "12i", 0.0104, 0.3699, 0.6395]], "relaxed_in": "r²SCAN", "starting_structure": "a calculated one from the Alexandria database"}, "values": {"host_band_gap_eV": 3.44, "stable_charges": [0, -1], "further_charges_may_be_stable": true, "transition_levels": [{"charges": "0/-1", "above_valence_band_eV": 0.02, "below_conduction_band_eV": 3.43, "kind": "shallow acceptor"}]}, "ground_state": {"method": "r²SCAN", "program": "our DFT code", "energy_above_hull_meV_per_atom": 29, "magnetic_order": "none"}, "notes_on_the_results": {"notes": ["VASP then ran HSE06 on two of the defect's structures and on the perfect cell, with the atoms held. Those are the states that were stable in r²SCAN or might become so, and the hybrid hasn't tested any other charge. The valence-band top is the perfect cell's highest level, moved by r²SCAN's step from its k-point to the true top, and the gap of 3.4 eV is HSE06's by our DFT code. These values leave out spin–orbit coupling, which narrows the ground state's gap by 0.38 eV.", "As the Fermi level rises through the gap, the defect's charge goes from 0 to −1. (0/−1) is shallow: no deeper state of its hole was found, and a hydrogen-like model with a calculated band mass of 0.66 free-electron masses binds it by roughly 0.016 eV. No positive state was found to be stable in the gap (but no starting structure put a second hole into the first one's distortion).", "Counting from the valence-band top, the study from r²SCAN's energies, in the same gap, has (0/−1) at 0.05 eV. That study's energy at a charge of 0 isn't plain r²SCAN's, whose self-interaction tends to spread a carrier. The trapped hole's energy is taken from its orbital, as calculated in the same structure without that carrier.", "At a charge of −1, it has 6 O at 2.06 Å, where Sb had 6 O at 1.99 Å.", "The remaining notes are on the crystal's structure and ground state.", "Without spin–orbit coupling, a wide gap in r²SCAN of an oxide of Bi is typically within about 10% of the measured edge of absorption."]}, "run_times": {"this_property": ["Our DFT code, r²SCAN single point (18 atoms, 48 k-points): 13 s on 4 vCPUs (AMD EPYC).", "Our DFT code, HSE06 single point (18 atoms, 48 k-points): 42 s on 16 vCPUs (AMD EPYC).", "Our DFT code, r²SCAN single point with band energies (18 atoms, 75 k-points, bands at 4 k-points): 10 s on 4 vCPUs (AMD EPYC).", "Our DFT code, r²SCAN DFPT Γ-point phonons, permittivity and Born charges with their ground state (18 atoms, 48 k-points, further k-points of its own for the field's response): 47 s on 16 vCPUs (AMD EPYC).", "pydefect, finite-size charge corrections, 13 runs: 2 to 3 s each on 4 vCPUs, summing to 34 s.", "Its runs, timed or not, include those on the perfect crystal, and the semilocal search for the defect's structures."]}}